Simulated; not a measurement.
{"material": "amorphous TiZnO₃ on GaN", "family": "amorphous insulators on GaN and silicon carbide", "design": {"channel": "GaN", "host": "Ti", "guest": "Zn", "share": 0.5, "nitrogen": 0}, "what": "one periodic stack of amorphous TiZnO₃ and GaN(0001), with two interfaces", "formula": "Ga120Ti24Zn24H18N120O81", "method": "Quenched from the melt with the learned potential PET-MAD, and partly relaxed in r²SCAN with the channel's inner planes held. The barriers use this stack's line-up, HSE06 edges for the channel, and dielectric-dependent PBE0 edges for the vibrating glass. The channel is two mirrored halves, whose backs are capped with hydrogen and face each other across a gap.", "check_against_measurements": {"summary": "Barriers for holes were compared with 18 photoemission values from three groups, mostly of simple oxides on GaN. A change of insulator within one group's values was 0.63 eV off, against 1.03 eV for predicting no change, but among the metal oxides alone it was hardly better than predicting no change. Barriers for electrons failed the same check (1.6 eV off, no better than no change), and oxynitrides, the interface's own dipole and the other properties are unchecked.", "properties": {"barrier for holes": {"bar": "missed, with an error in a change of 0.63 eV, where 0.5 was allowed and predicting no change gives 1.03", "least_change_taken_as_resolved": "0.65 eV"}}, "failed": {"barrier for electrons": "an error in a change of 1.63 eV, against a bar of 0.50 and 1.60 for predicting no change"}}, "known_limit": "Against 12 measured cases on GaN and SiC, ten of this method's conduction edges were within about 0.8 eV, as often high as low. MgO's was about 3 eV too low, and that of an oxide of Al and Ti 1.5 eV too high. So a change in the barrier for electrons between insulators was no better than predicting none.", "caveats": ["By our own rule, a cell is partly crystallised if its cations' strongest Bragg peak is over half a perfect crystal's. Glassy ones have 0.15 to 0.4 of it, and some lie between.", "The hybrid's gaps of these glasses can miss those of real films by about 2 eV either way. Silica's is 9.9 eV against a measured 8.9 (Afanas'ev and Stesmans, 2000), and MgO's barriers on GaN are 2.3 eV for holes and 0.1 for electrons, against a measured 1.2 and 2.8 (Supardan and colleagues, 2019)."], "against_photoemission": "This very pair wasn't compared. In the check's TiO₂ on GaN, the insulator's conduction edge over the channel's valence edge is 0.53 eV above one group's measured value, and the barrier for holes is 0.34 eV above one group's measured value. In the check's ZnO on GaN, the barrier for holes is 0.71 eV below one group's measured value. This design may miss by another amount.", "quench_ps": 14.1, "partly_crystallised": false, "strongest_bragg_peak_of_the_cations": 0.395, "barriers_ev": {"electrons": 1.012, "holes": 0.714}, "r2scan_gap_at_one_k_point_ev": 2.428, "largest_force_left_ev_angstrom": 0.182, "structure_from_learned_potential": {"lattice_angstrom": [[9.567, 5.524, 0.0], [-9.567, 5.524, 0.0], [0.0, 0.0, 46.086]], "sites_fractional": [["Ga", 0.9943, 0.497, 0.6099], ["Ga", 0.1628, 0.833, 0.608], ["Ga", 0.9962, 0.9997, 0.6073], ["Ga", 0.1653, 0.3367, 0.6091], ["Ga", 0.3311, 0.6692, 0.6083], ["Ga", 0.3313, 0.1697, 0.6095], ["Ga", 0.5012, 0.5007, 0.6083], ["Ga", 0.6624, 0.8345, 0.6101], ["Ga", 0.4948, 0.0011, 0.607], ["Ga", 0.663, 0.3327, 0.6089], ["Ga", 0.8271, 0.6648, 0.6088], ["Ga", 0.8299, 0.1669, 0.6093], ["N", 0.1606, 0.6645, 0.5952], ["N", 0.327, 0.0011, 0.5945], ["N", 0.1642, 0.1682, 0.5954], ["N", 0.3334, 0.5015, 0.5953], ["N", 0.497, 0.835, 0.5943], ["N", 0.4984, 0.3338, 0.5943], ["N", 0.6648, 0.6696, 0.5949], ["N", 0.8294, 0.0002, 0.5951], ["N", 0.665, 0.1675, 0.5946], ["N", 0.8299, 0.5003, 0.5953], ["N", 0.9947, 0.8311, 0.5948], ["N", 0.9973, 0.3324, 0.5949], ["Ga", 0.1657, 0.666, 0.5527], ["Ga", 0.3324, 0.0005, 0.5523], ["Ga", 0.1669, 0.1673, 0.5527], ["Ga", 0.3335, 0.5001, 0.5528], ["Ga", 0.5, 0.8334, 0.5524], ["Ga", 0.5, 0.3333, 0.5524], ["Ga", 0.6666, 0.6674, 0.5526], ["Ga", 0.8322, 0.9999, 0.5527], ["Ga", 0.667, 0.1671, 0.5524], ["Ga", 0.8331, 0.5, 0.5528], ["Ga", 0.9992, 0.8327, 0.5524], ["Ga", 0.9996, 0.3331, 0.5527], ["N", 0.0, 0.5, 0.5386], ["N", 0.1667, 0.8333, 0.5386], ["N", 0.0, 0.0, 0.5386], ["N", 0.1667, 0.3333, 0.5386], ["N", 0.3333, 0.6667, 0.5386], ["N", 0.3333, 0.1667, 0.5386], ["N", 0.5, 0.5, 0.5386], ["N", 0.6667, 0.8333, 0.5386], ["N", 0.5, 0.0, 0.5386], ["N", 0.6667, 0.3333, 0.5386], ["N", 0.8333, 0.6667, 0.5386], ["N", 0.8333, 0.1667, 0.5386], ["Ga", 0.0, 0.5, 0.4961], ["Ga", 0.1667, 0.8333, 0.4961], ["Ga", 0.0, 0.0, 0.4961], ["Ga", 0.1667, 0.3333, 0.4961], ["Ga", 0.3333, 0.6667, 0.4961], ["Ga", 0.3333, 0.1667, 0.4961], ["Ga", 0.5, 0.5, 0.4961], ["Ga", 0.6667, 0.8333, 0.4961], ["Ga", 0.5, 0.0, 0.4961], ["Ga", 0.6667, 0.3333, 0.4961], ["Ga", 0.8333, 0.6667, 0.4961], ["Ga", 0.8333, 0.1667, 0.4961], ["N", 0.1667, 0.6667, 0.4822], ["N", 0.3333, 1.0, 0.4822], ["N", 0.1667, 0.1667, 0.4822], ["N", 0.3333, 0.5, 0.4822], ["N", 0.5, 0.8333, 0.4822], ["N", 0.5, 0.3333, 0.4822], ["N", 0.6667, 0.6667, 0.4822], ["N", 0.8333, 1.0, 0.4822], ["N", 0.6667, 0.1667, 0.4822], ["N", 0.8333, 0.5, 0.4822], ["N", 0.0, 0.8333, 0.4822], ["N", 1.0, 0.3333, 0.4822], ["Ga", 0.1667, 0.6667, 0.4397], ["Ga", 0.3333, 1.0, 0.4397], ["Ga", 0.1667, 0.1667, 0.4397], ["Ga", 0.3333, 0.5, 0.4397], ["Ga", 0.5, 0.8333, 0.4397], ["Ga", 0.5, 0.3333, 0.4397], ["Ga", 0.6667, 0.6667, 0.4397], ["Ga", 0.8333, 1.0, 0.4397], ["Ga", 0.6667, 0.1667, 0.4397], ["Ga", 0.8333, 0.5, 0.4397], ["Ga", 0.0, 0.8333, 0.4397], ["Ga", 1.0, 0.3333, 0.4397], ["N", 0.0, 0.5, 0.4259], ["N", 0.1667, 0.8333, 0.4259], ["N", 0.0, 0.0, 0.4259], ["N", 0.1667, 0.3333, 0.4259], ["N", 0.3333, 0.6667, 0.4259], ["N", 0.3333, 0.1667, 0.4259], ["N", 0.5, 0.5, 0.4259], ["N", 0.6667, 0.8333, 0.4259], ["N", 0.5, 0.0, 0.4259], ["N", 0.6667, 0.3333, 0.4259], ["N", 0.8333, 0.6667, 0.4259], ["N", 0.8333, 0.1667, 0.4259], ["Ga", 0.0, 0.5, 0.3834], ["Ga", 0.1667, 0.8333, 0.3834], ["Ga", 0.0, 0.0, 0.3834], ["Ga", 0.1667, 0.3333, 0.3834], ["Ga", 0.3333, 0.6667, 0.3834], ["Ga", 0.3333, 0.1667, 0.3834], ["Ga", 0.5, 0.5, 0.3834], ["Ga", 0.6667, 0.8333, 0.3834], ["Ga", 0.5, 0.0, 0.3834], ["Ga", 0.6667, 0.3333, 0.3834], ["Ga", 0.8333, 0.6667, 0.3834], ["Ga", 0.8333, 0.1667, 0.3834], ["N", 0.1667, 0.6667, 0.3695], ["N", 0.3333, 1.0, 0.3695], ["N", 0.1667, 0.1667, 0.3695], ["N", 0.3333, 0.5, 0.3695], ["N", 0.5, 0.8333, 0.3695], ["N", 0.5, 0.3333, 0.3695], ["N", 0.6667, 0.6667, 0.3695], ["N", 0.8333, 1.0, 0.3695], ["N", 0.6667, 0.1667, 0.3695], ["N", 0.8333, 0.5, 0.3695], ["N", 0.0, 0.8333, 0.3695], ["N", 1.0, 0.3333, 0.3695], ["H", 0.3333, 1.0, 0.3474], ["H", 0.1667, 0.1667, 0.3474], ["H", 0.3333, 0.5, 0.3474], ["H", 0.5, 0.8333, 0.3474], ["H", 0.6667, 0.6667, 0.3474], ["H", 0.6667, 0.1667, 0.3474], ["H", 0.8333, 0.5, 0.3474], ["H", 0.0, 0.8333, 0.3474], ["H", 1.0, 0.3333, 0.3474], ["Ga", 0.002, 0.5, 0.9988], ["Ga", 0.1668, 0.8326, 0.9982], ["Ga", 0.0033, 0.9995, 0.9984], ["Ga", 0.1721, 0.3337, 0.0003], ["Ga", 0.3344, 0.6632, 0.0015], ["Ga", 0.3377, 0.1679, 0.0013], ["Ga", 0.5026, 0.4983, 0.0017], ["Ga", 0.6697, 0.8348, 0.9983], ["Ga", 0.5011, 0.0004, 0.9996], ["Ga", 0.6677, 0.3316, 0.0025], ["Ga", 0.8345, 0.6634, 0.0009], ["Ga", 0.8343, 0.1671, 0.0017], ["N", 0.1671, 0.6662, 0.0133], ["N", 0.3333, 0.9978, 0.0134], ["N", 0.1688, 0.1656, 0.0139], ["N", 0.3367, 0.4986, 0.0152], ["N", 0.5017, 0.8334, 0.0129], ["N", 0.5028, 0.3335, 0.0155], ["N", 0.6688, 0.6678, 0.0133], ["N", 0.8366, 0.0003, 0.0132], ["N", 0.6661, 0.1642, 0.015], ["N", 0.8364, 0.4974, 0.0144], ["N", 0.0012, 0.8321, 0.0135], ["N", 0.0042, 0.3351, 0.0135], ["Ga", 0.1662, 0.6668, 0.0559], ["Ga", 0.3331, 0.9992, 0.056], ["Ga", 0.1665, 0.1663, 0.0561], ["Ga", 0.3335, 0.4994, 0.0569], ["Ga", 0.5008, 0.8337, 0.0559], ["Ga", 0.5001, 0.3333, 0.0572], ["Ga", 0.6672, 0.6673, 0.0561], ["Ga", 0.8341, 0.9996, 0.0558], ["Ga", 0.6663, 0.166, 0.0569], ["Ga", 0.8344, 0.4999, 0.0566], ["Ga", 0.0009, 0.8338, 0.0558], ["Ga", 0.001, 0.3343, 0.0561], ["N", 0.0, 0.5, 0.0702], ["N", 0.1667, 0.8333, 0.0702], ["N", 0.0, 0.0, 0.0702], ["N", 0.1667, 0.3333, 0.0702], ["N", 0.3333, 0.6667, 0.0702], ["N", 0.3333, 0.1667, 0.0702], ["N", 0.5, 0.5, 0.0702], ["N", 0.6667, 0.8333, 0.0702], ["N", 0.5, 0.0, 0.0702], ["N", 0.6667, 0.3333, 0.0702], ["N", 0.8333, 0.6667, 0.0702], ["N", 0.8333, 0.1667, 0.0702], ["Ga", 0.0, 0.5, 0.1127], ["Ga", 0.1667, 0.8333, 0.1127], ["Ga", 0.0, 0.0, 0.1127], ["Ga", 0.1667, 0.3333, 0.1127], ["Ga", 0.3333, 0.6667, 0.1127], ["Ga", 0.3333, 0.1667, 0.1127], ["Ga", 0.5, 0.5, 0.1127], ["Ga", 0.6667, 0.8333, 0.1127], ["Ga", 0.5, 0.0, 0.1127], ["Ga", 0.6667, 0.3333, 0.1127], ["Ga", 0.8333, 0.6667, 0.1127], ["Ga", 0.8333, 0.1667, 0.1127], ["N", 0.1667, 0.6667, 0.1266], ["N", 0.3333, 1.0, 0.1266], ["N", 0.1667, 0.1667, 0.1266], ["N", 0.3333, 0.5, 0.1266], ["N", 0.5, 0.8333, 0.1266], ["N", 0.5, 0.3333, 0.1266], ["N", 0.6667, 0.6667, 0.1266], ["N", 0.8333, 1.0, 0.1266], ["N", 0.6667, 0.1667, 0.1266], ["N", 0.8333, 0.5, 0.1266], ["N", 0.0, 0.8333, 0.1266], ["N", 1.0, 0.3333, 0.1266], ["Ga", 0.1667, 0.6667, 0.1691], ["Ga", 0.3333, 1.0, 0.1691], ["Ga", 0.1667, 0.1667, 0.1691], ["Ga", 0.3333, 0.5, 0.1691], ["Ga", 0.5, 0.8333, 0.1691], ["Ga", 0.5, 0.3333, 0.1691], ["Ga", 0.6667, 0.6667, 0.1691], ["Ga", 0.8333, 1.0, 0.1691], ["Ga", 0.6667, 0.1667, 0.1691], ["Ga", 0.8333, 0.5, 0.1691], ["Ga", 0.0, 0.8333, 0.1691], ["Ga", 1.0, 0.3333, 0.1691], ["N", 0.0, 0.5, 0.183], ["N", 0.1667, 0.8333, 0.183], ["N", 0.0, 0.0, 0.183], ["N", 0.1667, 0.3333, 0.183], ["N", 0.3333, 0.6667, 0.183], ["N", 0.3333, 0.1667, 0.183], ["N", 0.5, 0.5, 0.183], ["N", 0.6667, 0.8333, 0.183], ["N", 0.5, 0.0, 0.183], ["N", 0.6667, 0.3333, 0.183], ["N", 0.8333, 0.6667, 0.183], ["N", 0.8333, 0.1667, 0.183], ["Ga", 0.0, 0.5, 0.2254], ["Ga", 0.1667, 0.8333, 0.2254], ["Ga", 0.0, 0.0, 0.2254], ["Ga", 0.1667, 0.3333, 0.2254], ["Ga", 0.3333, 0.6667, 0.2254], ["Ga", 0.3333, 0.1667, 0.2254], ["Ga", 0.5, 0.5, 0.2254], ["Ga", 0.6667, 0.8333, 0.2254], ["Ga", 0.5, 0.0, 0.2254], ["Ga", 0.6667, 0.3333, 0.2254], ["Ga", 0.8333, 0.6667, 0.2254], ["Ga", 0.8333, 0.1667, 0.2254], ["N", 0.1667, 0.6667, 0.2393], ["N", 0.3333, 1.0, 0.2393], ["N", 0.1667, 0.1667, 0.2393], ["N", 0.3333, 0.5, 0.2393], ["N", 0.5, 0.8333, 0.2393], ["N", 0.5, 0.3333, 0.2393], ["N", 0.6667, 0.6667, 0.2393], ["N", 0.8333, 1.0, 0.2393], ["N", 0.6667, 0.1667, 0.2393], ["N", 0.8333, 0.5, 0.2393], ["N", 0.0, 0.8333, 0.2393], ["N", 1.0, 0.3333, 0.2393], ["H", 0.3333, 1.0, 0.2614], ["H", 0.1667, 0.1667, 0.2614], ["H", 0.3333, 0.5, 0.2614], ["H", 0.5, 0.8333, 0.2614], ["H", 0.6667, 0.6667, 0.2614], ["H", 0.6667, 0.1667, 0.2614], ["H", 0.8333, 0.5, 0.2614], ["H", 0.0, 0.8333, 0.2614], ["H", 1.0, 0.3333, 0.2614], ["Zn", 0.2204, 0.1199, 0.7898], ["O", 0.0359, 0.6226, 0.7516], ["Zn", 0.5591, 0.8357, 0.7799], ["O", 0.2097, 0.2782, 0.8057], ["Zn", 0.3106, 0.8304, 0.67], ["O", 0.5828, 0.9995, 0.7566], ["O", 0.3056, 0.7317, 0.8535], ["O", 0.2338, 0.0441, 0.9129], ["O", 0.0989, 0.3482, 0.853], ["O", 0.7081, 0.9364, 0.8099], ["O", 0.6794, 0.8472, 0.9589], ["O", 0.8272, 0.6725, 0.6504], ["Ti", 0.2927, 0.8714, 0.829], ["O", 0.5712, 0.6852, 0.7616], ["O", 0.6373, 0.1616, 0.6937], ["Zn", 0.1852, 0.1608, 0.9413], ["Zn", 0.815, 0.6637, 0.8834], ["Ti", 0.6743, 0.152, 0.9379], ["O", 0.3708, 0.5085, 0.8611], ["Ti", 0.8442, 0.5154, 0.9352], ["O", 0.3246, 0.6754, 0.6479], ["O", 0.1736, 0.0633, 0.7511], ["O", 0.6669, 0.4661, 0.9148], ["O", 0.1604, 0.5306, 0.8018], ["O", 0.6296, 0.196, 0.8055], ["Ti", 0.514, 0.3318, 0.9396], ["O", 0.6627, 0.328, 0.649], ["Ti", 0.4911, 0.9956, 0.7211], ["O", 0.9901, 0.9867, 0.6479], ["O", 0.6603, 0.338, 0.9618], ["O", 0.8027, 0.4825, 0.6939], ["O", 0.9427, 0.207, 0.8051], ["Ti", 0.053, 0.1744, 0.8381], ["Ti", 0.991, 0.8336, 0.6641], ["O", 0.171, 0.8262, 0.9578], ["O", 0.856, 0.4753, 0.8062], ["Ti", 0.703, 0.383, 0.8242], ["O", 0.9025, 0.0267, 0.745], ["O", 0.8255, 0.1974, 0.9623], ["O", 0.7085, 0.0397, 0.9147], ["Ti", 0.5216, 0.3343, 0.7357], ["O", 0.8541, 0.7475, 0.7867], ["O", 0.6445, 0.8363, 0.6496], ["O", 0.5225, 0.5086, 0.6485], ["Ti", 0.3978, 0.7169, 0.8879], ["O", 0.9966, 0.8521, 0.7021], ["O", 0.1655, 0.3401, 0.6497], ["Zn", 0.169, 0.5121, 0.6708], ["O", 0.0363, 0.2573, 0.9069], ["O", 0.3162, 0.6241, 0.9621], ["O", 0.0853, 0.1569, 0.7002], ["Ti", 0.3192, 0.1282, 0.8794], ["O", 0.2435, 0.5255, 0.9074], ["Ti", 0.9532, 0.8154, 0.8178], ["O", 0.5851, 0.8279, 0.8781], ["O", 0.882, 0.0748, 0.8564], ["Zn", 0.8658, 0.54, 0.7325], ["O", 0.9759, 0.4621, 0.6493], ["Zn", 0.8701, 0.0059, 0.785], ["Zn", 0.6663, 0.5954, 0.7793], ["Ti", 0.4433, 0.5708, 0.7315], ["O", 0.0265, 0.007, 0.8132], ["O", 0.503, 0.6635, 0.9189], ["O", 0.3561, 0.5187, 0.693], ["O", 0.3287, 0.0387, 0.8032], ["Zn", 0.4695, 0.4326, 0.8435], ["Zn", 0.7516, 0.1297, 0.824], ["O", 0.4892, 0.4771, 0.961], ["Ti", 0.2106, 0.6929, 0.7336], ["O", 0.4305, 0.8842, 0.8039], ["O", 0.833, 0.7716, 0.8481], ["O", 0.4808, 0.0109, 0.6466], ["O", 0.8471, 0.6462, 0.9615], ["Ti", 0.108, 0.3537, 0.7888], ["O", 0.3641, 0.1898, 0.9614], ["Ti", 0.4875, 0.0639, 0.7834], ["Zn", 0.0378, 0.6041, 0.7929], ["Zn", 0.2465, 0.5465, 0.8376], ["O", 0.7288, 0.2342, 0.859], ["O", 0.5002, 0.8702, 0.6978], ["O", 0.3189, 0.6176, 0.7446], ["Zn", 0.491, 0.6768, 0.6682], ["O", 0.1935, 0.1828, 0.8652], ["O", 0.8251, 0.1606, 0.6502], ["Ti", 0.4845, 0.1631, 0.6711], ["O", 0.9517, 0.6499, 0.9106], ["Ti", 0.6762, 0.8415, 0.9202], ["O", 0.3097, 0.9844, 0.8596], ["O", 0.8145, 0.8096, 0.9104], ["Ti", 0.3641, 0.5155, 0.939], ["O", 0.9354, 0.3191, 0.699], ["O", 0.4068, 0.401, 0.7457], ["O", 0.1023, 0.7718, 0.8183], ["Ti", 0.8271, 0.3405, 0.6743], ["O", 0.0851, 0.3508, 0.7524], ["O", 0.5149, 0.0272, 0.9593], ["Zn", 0.9749, 0.8265, 0.9387], ["O", 0.7515, 0.4822, 0.8615], ["O", 0.6252, 0.6099, 0.7025], ["Ti", 0.6634, 0.5202, 0.6766], ["Ti", 0.6653, 0.3232, 0.8847], ["O", 0.18, 0.6669, 0.6956], ["O", 0.0022, 0.5004, 0.9567], ["Ti", 0.2058, 0.3576, 0.8877], ["Zn", 0.3383, 0.3549, 0.6695], ["O", 0.1793, 0.3341, 0.96], ["Zn", 0.3384, 0.9689, 0.9345], ["O", 0.3376, 0.3438, 0.9144], ["O", 0.3667, 0.028, 0.6948], ["O", 0.6862, 0.4673, 0.7507], ["Zn", 0.9697, 0.2136, 0.7262], ["O", 0.4831, 0.1662, 0.7503], ["O", 0.3546, 0.1984, 0.6491], ["O", 0.0263, 0.9998, 0.9589], ["O", 0.5226, 0.1919, 0.914], ["O", 0.4903, 0.2834, 0.8643], ["Zn", 0.9996, 0.1662, 0.6645], ["Zn", 0.0089, 0.3283, 0.9434], ["Zn", 0.1879, 0.6716, 0.9399], ["Zn", 0.6419, 0.9978, 0.6664], ["O", 0.5912, 0.4561, 0.812], ["O", 0.3203, 0.8746, 0.7413], ["O", 0.1459, 0.8337, 0.6486], ["Zn", 0.8526, 0.1836, 0.8869], ["Ti", 0.0445, 0.0146, 0.7256], ["O", 0.7997, 0.3269, 0.9145], ["Zn", 0.7293, 0.8752, 0.8492], ["O", 0.3443, 0.8071, 0.9124], ["O", 0.5121, 0.3336, 0.695]]}, "structure_after_r2scan": {"lattice_angstrom": [[9.567, 5.524, 0.0], [-9.567, 5.524, 0.0], [0.0, 0.0, 46.086]], "sites_fractional": [["Ga", 0.996, 0.4965, 0.6105], ["Ga", 0.1636, 0.8329, 0.608], ["Ga", 0.9976, 0.9999, 0.6074], ["Ga", 0.1671, 0.3363, 0.6096], ["Ga", 0.3332, 0.6704, 0.6085], ["Ga", 0.3335, 0.1691, 0.6097], ["Ga", 0.5027, 0.5007, 0.6082], ["Ga", 0.6643, 0.8345, 0.6098], ["Ga", 0.4974, 0.0012, 0.6073], ["Ga", 0.6648, 0.3323, 0.6092], ["Ga", 0.8285, 0.6648, 0.6085], ["Ga", 0.8317, 0.167, 0.6098], ["N", 0.1618, 0.6644, 0.5955], ["N", 0.3291, 0.0008, 0.5948], ["N", 0.1664, 0.1683, 0.5956], ["N", 0.3346, 0.5018, 0.5956], ["N", 0.4991, 0.8355, 0.5942], ["N", 0.5002, 0.3336, 0.5945], ["N", 0.6663, 0.6694, 0.5948], ["N", 0.8312, 0.0009, 0.5952], ["N", 0.6672, 0.1677, 0.5948], ["N", 0.832, 0.5, 0.5956], ["N", 0.996, 0.8316, 0.5947], ["N", 0.9992, 0.3324, 0.5953], ["Ga", 0.1656, 0.6658, 0.5529], ["Ga", 0.3328, 0.0005, 0.5525], ["Ga", 0.1672, 0.1674, 0.5529], ["Ga", 0.3335, 0.5001, 0.5529], ["Ga", 0.5002, 0.8336, 0.5524], ["Ga", 0.5003, 0.3333, 0.5525], ["Ga", 0.6667, 0.6674, 0.5525], ["Ga", 0.8324, 0.0002, 0.5528], ["Ga", 0.6673, 0.1671, 0.5526], ["Ga", 0.8334, 0.4999, 0.553], ["Ga", 0.9993, 0.8328, 0.5523], ["Ga", 0.9998, 0.3331, 0.553], ["N", 0.0, 0.5, 0.5386], ["N", 0.1667, 0.8333, 0.5386], ["N", 0.0, 0.0, 0.5386], ["N", 0.1667, 0.3333, 0.5386], ["N", 0.3333, 0.6667, 0.5386], ["N", 0.3333, 0.1667, 0.5386], ["N", 0.5, 0.5, 0.5386], ["N", 0.6667, 0.8333, 0.5386], ["N", 0.5, 0.0, 0.5386], ["N", 0.6667, 0.3333, 0.5386], ["N", 0.8333, 0.6667, 0.5386], ["N", 0.8333, 0.1667, 0.5386], ["Ga", 0.0, 0.5, 0.4961], ["Ga", 0.1667, 0.8333, 0.4961], ["Ga", 0.0, 0.0, 0.4961], ["Ga", 0.1667, 0.3333, 0.4961], ["Ga", 0.3333, 0.6667, 0.4961], ["Ga", 0.3333, 0.1667, 0.4961], ["Ga", 0.5, 0.5, 0.4961], ["Ga", 0.6667, 0.8333, 0.4961], ["Ga", 0.5, 0.0, 0.4961], ["Ga", 0.6667, 0.3333, 0.4961], ["Ga", 0.8333, 0.6667, 0.4961], ["Ga", 0.8333, 0.1667, 0.4961], ["N", 0.1667, 0.6667, 0.4822], ["N", 0.3333, 1.0, 0.4822], ["N", 0.1667, 0.1667, 0.4822], ["N", 0.3333, 0.5, 0.4822], ["N", 0.5, 0.8333, 0.4822], ["N", 0.5, 0.3333, 0.4822], ["N", 0.6667, 0.6667, 0.4822], ["N", 0.8333, 1.0, 0.4822], ["N", 0.6667, 0.1667, 0.4822], ["N", 0.8333, 0.5, 0.4822], ["N", 0.0, 0.8333, 0.4822], ["N", 1.0, 0.3333, 0.4822], ["Ga", 0.1667, 0.6667, 0.4397], ["Ga", 0.3333, 1.0, 0.4397], ["Ga", 0.1667, 0.1667, 0.4397], ["Ga", 0.3333, 0.5, 0.4397], ["Ga", 0.5, 0.8333, 0.4397], ["Ga", 0.5, 0.3333, 0.4397], ["Ga", 0.6667, 0.6667, 0.4397], ["Ga", 0.8333, 1.0, 0.4397], ["Ga", 0.6667, 0.1667, 0.4397], ["Ga", 0.8333, 0.5, 0.4397], ["Ga", 0.0, 0.8333, 0.4397], ["Ga", 1.0, 0.3333, 0.4397], ["N", 0.0, 0.5, 0.4259], ["N", 0.1667, 0.8333, 0.4259], ["N", 0.0, 0.0, 0.4259], ["N", 0.1667, 0.3333, 0.4259], ["N", 0.3333, 0.6667, 0.4259], ["N", 0.3333, 0.1667, 0.4259], ["N", 0.5, 0.5, 0.4259], ["N", 0.6667, 0.8333, 0.4259], ["N", 0.5, 0.0, 0.4259], ["N", 0.6667, 0.3333, 0.4259], ["N", 0.8333, 0.6667, 0.4259], ["N", 0.8333, 0.1667, 0.4259], ["Ga", 0.0, 0.5, 0.3834], ["Ga", 0.1667, 0.8333, 0.3834], ["Ga", 0.0, 0.0, 0.3834], ["Ga", 0.1667, 0.3333, 0.3834], ["Ga", 0.3333, 0.6667, 0.3834], ["Ga", 0.3333, 0.1667, 0.3834], ["Ga", 0.5, 0.5, 0.3834], ["Ga", 0.6667, 0.8333, 0.3834], ["Ga", 0.5, 0.0, 0.3834], ["Ga", 0.6667, 0.3333, 0.3834], ["Ga", 0.8333, 0.6667, 0.3834], ["Ga", 0.8333, 0.1667, 0.3834], ["N", 0.1667, 0.6667, 0.3695], ["N", 0.3333, 1.0, 0.3695], ["N", 0.1667, 0.1667, 0.3695], ["N", 0.3333, 0.5, 0.3695], ["N", 0.5, 0.8333, 0.3695], ["N", 0.5, 0.3333, 0.3695], ["N", 0.6667, 0.6667, 0.3695], ["N", 0.8333, 1.0, 0.3695], ["N", 0.6667, 0.1667, 0.3695], ["N", 0.8333, 0.5, 0.3695], ["N", 0.0, 0.8333, 0.3695], ["N", 1.0, 0.3333, 0.3695], ["H", 0.3333, 1.0, 0.3474], ["H", 0.1667, 0.1667, 0.3474], ["H", 0.3333, 0.5, 0.3474], ["H", 0.5, 0.8333, 0.3474], ["H", 0.6667, 0.6667, 0.3474], ["H", 0.6667, 0.1667, 0.3474], ["H", 0.8333, 0.5, 0.3474], ["H", 0.0, 0.8333, 0.3474], ["H", 1.0, 0.3333, 0.3474], ["Ga", 0.0007, 0.4993, 0.9984], ["Ga", 0.1655, 0.8322, 0.9985], ["Ga", 0.0021, 0.9989, 0.9984], ["Ga", 0.1715, 0.3333, 0.0002], ["Ga", 0.333, 0.663, 0.0012], ["Ga", 0.3375, 0.1683, 0.0005], ["Ga", 0.5019, 0.4986, 0.0012], ["Ga", 0.6692, 0.8344, 0.9984], ["Ga", 0.5007, 0.001, 0.9992], ["Ga", 0.6657, 0.332, 0.0009], ["Ga", 0.8335, 0.6626, 0.0002], ["Ga", 0.8341, 0.1675, 0.002], ["N", 0.1658, 0.6655, 0.0133], ["N", 0.3331, 0.9983, 0.0132], ["N", 0.1685, 0.1654, 0.0137], ["N", 0.3363, 0.4988, 0.0149], ["N", 0.5009, 0.8335, 0.0127], ["N", 0.5021, 0.3339, 0.0151], ["N", 0.6684, 0.6673, 0.0133], ["N", 0.8358, 0.0003, 0.0133], ["N", 0.6655, 0.1655, 0.0145], ["N", 0.835, 0.4965, 0.0139], ["N", 0.9997, 0.8313, 0.0134], ["N", 0.0043, 0.3355, 0.0135], ["Ga", 0.1659, 0.6666, 0.0558], ["Ga", 0.3331, 0.9994, 0.0558], ["Ga", 0.1666, 0.1663, 0.056], ["Ga", 0.3336, 0.4995, 0.0568], ["Ga", 0.5005, 0.8338, 0.0557], ["Ga", 0.5002, 0.3334, 0.0569], ["Ga", 0.6671, 0.6671, 0.056], ["Ga", 0.834, 0.9996, 0.0559], ["Ga", 0.666, 0.1664, 0.0566], ["Ga", 0.8339, 0.4995, 0.0562], ["Ga", 0.0003, 0.8334, 0.0558], ["Ga", 0.0012, 0.3346, 0.0561], ["N", 0.0, 0.5, 0.0702], ["N", 0.1667, 0.8333, 0.0702], ["N", 0.0, 0.0, 0.0702], ["N", 0.1667, 0.3333, 0.0702], ["N", 0.3333, 0.6667, 0.0702], ["N", 0.3333, 0.1667, 0.0702], ["N", 0.5, 0.5, 0.0702], ["N", 0.6667, 0.8333, 0.0702], ["N", 0.5, 0.0, 0.0702], ["N", 0.6667, 0.3333, 0.0702], ["N", 0.8333, 0.6667, 0.0702], ["N", 0.8333, 0.1667, 0.0702], ["Ga", 0.0, 0.5, 0.1127], ["Ga", 0.1667, 0.8333, 0.1127], ["Ga", 0.0, 0.0, 0.1127], ["Ga", 0.1667, 0.3333, 0.1127], ["Ga", 0.3333, 0.6667, 0.1127], ["Ga", 0.3333, 0.1667, 0.1127], ["Ga", 0.5, 0.5, 0.1127], ["Ga", 0.6667, 0.8333, 0.1127], ["Ga", 0.5, 0.0, 0.1127], ["Ga", 0.6667, 0.3333, 0.1127], ["Ga", 0.8333, 0.6667, 0.1127], ["Ga", 0.8333, 0.1667, 0.1127], ["N", 0.1667, 0.6667, 0.1266], ["N", 0.3333, 1.0, 0.1266], ["N", 0.1667, 0.1667, 0.1266], ["N", 0.3333, 0.5, 0.1266], ["N", 0.5, 0.8333, 0.1266], ["N", 0.5, 0.3333, 0.1266], ["N", 0.6667, 0.6667, 0.1266], ["N", 0.8333, 1.0, 0.1266], ["N", 0.6667, 0.1667, 0.1266], ["N", 0.8333, 0.5, 0.1266], ["N", 0.0, 0.8333, 0.1266], ["N", 1.0, 0.3333, 0.1266], ["Ga", 0.1667, 0.6667, 0.1691], ["Ga", 0.3333, 1.0, 0.1691], ["Ga", 0.1667, 0.1667, 0.1691], ["Ga", 0.3333, 0.5, 0.1691], ["Ga", 0.5, 0.8333, 0.1691], ["Ga", 0.5, 0.3333, 0.1691], ["Ga", 0.6667, 0.6667, 0.1691], ["Ga", 0.8333, 1.0, 0.1691], ["Ga", 0.6667, 0.1667, 0.1691], ["Ga", 0.8333, 0.5, 0.1691], ["Ga", 0.0, 0.8333, 0.1691], ["Ga", 1.0, 0.3333, 0.1691], ["N", 0.0, 0.5, 0.183], ["N", 0.1667, 0.8333, 0.183], ["N", 0.0, 0.0, 0.183], ["N", 0.1667, 0.3333, 0.183], ["N", 0.3333, 0.6667, 0.183], ["N", 0.3333, 0.1667, 0.183], ["N", 0.5, 0.5, 0.183], ["N", 0.6667, 0.8333, 0.183], ["N", 0.5, 0.0, 0.183], ["N", 0.6667, 0.3333, 0.183], ["N", 0.8333, 0.6667, 0.183], ["N", 0.8333, 0.1667, 0.183], ["Ga", 0.0, 0.5, 0.2254], ["Ga", 0.1667, 0.8333, 0.2254], ["Ga", 0.0, 0.0, 0.2254], ["Ga", 0.1667, 0.3333, 0.2254], ["Ga", 0.3333, 0.6667, 0.2254], ["Ga", 0.3333, 0.1667, 0.2254], ["Ga", 0.5, 0.5, 0.2254], ["Ga", 0.6667, 0.8333, 0.2254], ["Ga", 0.5, 0.0, 0.2254], ["Ga", 0.6667, 0.3333, 0.2254], ["Ga", 0.8333, 0.6667, 0.2254], ["Ga", 0.8333, 0.1667, 0.2254], ["N", 0.1667, 0.6667, 0.2393], ["N", 0.3333, 1.0, 0.2393], ["N", 0.1667, 0.1667, 0.2393], ["N", 0.3333, 0.5, 0.2393], ["N", 0.5, 0.8333, 0.2393], ["N", 0.5, 0.3333, 0.2393], ["N", 0.6667, 0.6667, 0.2393], ["N", 0.8333, 1.0, 0.2393], ["N", 0.6667, 0.1667, 0.2393], ["N", 0.8333, 0.5, 0.2393], ["N", 0.0, 0.8333, 0.2393], ["N", 1.0, 0.3333, 0.2393], ["H", 0.3333, 1.0, 0.2614], ["H", 0.1667, 0.1667, 0.2614], ["H", 0.3333, 0.5, 0.2614], ["H", 0.5, 0.8333, 0.2614], ["H", 0.6667, 0.6667, 0.2614], ["H", 0.6667, 0.1667, 0.2614], ["H", 0.8333, 0.5, 0.2614], ["H", 0.0, 0.8333, 0.2614], ["H", 1.0, 0.3333, 0.2614], ["Zn", 0.2135, 0.1015, 0.7909], ["O", 0.0381, 0.6256, 0.7514], ["Zn", 0.562, 0.849, 0.7803], ["O", 0.2369, 0.276, 0.8086], ["Zn", 0.3099, 0.8368, 0.6696], ["O", 0.5962, 0.0217, 0.7581], ["O", 0.3098, 0.7314, 0.8528], ["O", 0.223, 0.0365, 0.9135], ["O", 0.0926, 0.3276, 0.8527], ["O", 0.7061, 0.9377, 0.812], ["O", 0.6798, 0.8433, 0.9591], ["O", 0.8283, 0.6715, 0.65], ["Ti", 0.3023, 0.8796, 0.829], ["O", 0.5638, 0.6977, 0.7599], ["O", 0.6431, 0.1686, 0.6945], ["Zn", 0.1795, 0.1573, 0.9407], ["Zn", 0.8069, 0.6502, 0.8834], ["Ti", 0.68, 0.1519, 0.9386], ["O", 0.3594, 0.4903, 0.8593], ["Ti", 0.8347, 0.507, 0.9345], ["O", 0.331, 0.6821, 0.6481], ["O", 0.1514, 0.0379, 0.7533], ["O", 0.6617, 0.4613, 0.9125], ["O", 0.1426, 0.5083, 0.8038], ["O", 0.6598, 0.234, 0.8052], ["Ti", 0.5044, 0.3367, 0.9373], ["O", 0.6662, 0.3267, 0.6493], ["Ti", 0.5022, 0.9969, 0.7219], ["O", 0.991, 0.9865, 0.648], ["O", 0.655, 0.3377, 0.9604], ["O", 0.8045, 0.4828, 0.694], ["O", 0.9494, 0.1798, 0.8075], ["Ti", 0.0478, 0.1432, 0.8416], ["Ti", 0.9891, 0.8326, 0.6642], ["O", 0.1675, 0.8251, 0.9582], ["O", 0.8644, 0.5595, 0.8062], ["Ti", 0.707, 0.4204, 0.8203], ["O", 0.8864, 0.018, 0.7447], ["O", 0.8283, 0.1972, 0.9626], ["O", 0.7094, 0.0345, 0.9162], ["Ti", 0.5284, 0.3462, 0.7356], ["O", 0.8462, 0.784, 0.7854], ["O", 0.6505, 0.8369, 0.6493], ["O", 0.5244, 0.5082, 0.6484], ["Ti", 0.3949, 0.7187, 0.8887], ["O", 0.9858, 0.8427, 0.7023], ["O", 0.17, 0.3393, 0.6503], ["Zn", 0.1765, 0.5173, 0.6704], ["O", 0.0391, 0.2578, 0.9069], ["O", 0.3102, 0.6223, 0.962], ["O", 0.0778, 0.1467, 0.7017], ["Ti", 0.3296, 0.1239, 0.8818], ["O", 0.2453, 0.5249, 0.9063], ["Ti", 0.944, 0.7912, 0.8168], ["O", 0.5834, 0.8256, 0.8788], ["O", 0.8887, 0.0485, 0.8612], ["Zn", 0.869, 0.5507, 0.732], ["O", 0.9818, 0.4623, 0.6502], ["Zn", 0.8608, 0.9808, 0.7853], ["Zn", 0.6668, 0.6148, 0.7771], ["Ti", 0.4364, 0.5739, 0.7314], ["O", 0.0409, 0.9902, 0.8183], ["O", 0.4995, 0.6641, 0.9194], ["O", 0.3607, 0.5248, 0.6927], ["O", 0.3492, 0.0583, 0.8055], ["Zn", 0.4124, 0.3777, 0.8349], ["Zn", 0.7521, 0.1294, 0.8249], ["O", 0.4882, 0.4789, 0.9606], ["Ti", 0.2113, 0.695, 0.7332], ["O", 0.4462, 0.9051, 0.8043], ["O", 0.8262, 0.7537, 0.8472], ["O", 0.4881, 0.0117, 0.6471], ["O", 0.8433, 0.6427, 0.9608], ["Ti", 0.1148, 0.3341, 0.7932], ["O", 0.3623, 0.1891, 0.9607], ["Ti", 0.507, 0.0911, 0.785], ["Zn", 0.048, 0.6041, 0.7927], ["Zn", 0.2397, 0.5435, 0.839], ["O", 0.7239, 0.2021, 0.8623], ["O", 0.5244, 0.8766, 0.7], ["O", 0.2981, 0.5989, 0.7444], ["Zn", 0.4975, 0.6811, 0.6683], ["O", 0.2048, 0.1833, 0.8672], ["O", 0.8293, 0.1621, 0.6509], ["Ti", 0.4899, 0.1636, 0.6718], ["O", 0.9455, 0.6383, 0.9097], ["Ti", 0.675, 0.8374, 0.9203], ["O", 0.3151, 0.9799, 0.8616], ["O", 0.8103, 0.8008, 0.9101], ["Ti", 0.3589, 0.5147, 0.9387], ["O", 0.9351, 0.3195, 0.7015], ["O", 0.4109, 0.408, 0.7455], ["O", 0.1193, 0.7813, 0.8157], ["Ti", 0.8313, 0.3407, 0.6754], ["O", 0.0946, 0.3203, 0.7568], ["O", 0.5137, 0.03, 0.9589], ["Zn", 0.9665, 0.8237, 0.9385], ["O", 0.7547, 0.4685, 0.8592], ["O", 0.6304, 0.6084, 0.7023], ["Ti", 0.6668, 0.5208, 0.676], ["Ti", 0.6541, 0.3048, 0.8812], ["O", 0.1859, 0.6726, 0.695], ["O", 0.9985, 0.497, 0.9563], ["Ti", 0.2103, 0.3554, 0.8855], ["Zn", 0.3446, 0.356, 0.6694], ["O", 0.1803, 0.3338, 0.9599], ["Zn", 0.3343, 0.9726, 0.9362], ["O", 0.3446, 0.3465, 0.9149], ["O", 0.3742, 0.0215, 0.6951], ["O", 0.692, 0.4806, 0.7513], ["Zn", 0.9682, 0.2111, 0.728], ["O", 0.4854, 0.1798, 0.752], ["O", 0.3584, 0.1951, 0.6494], ["O", 0.0212, 0.9978, 0.959], ["O", 0.5019, 0.1895, 0.9103], ["O", 0.4916, 0.2759, 0.8597], ["Zn", 0.0032, 0.1652, 0.6654], ["Zn", 0.0121, 0.3304, 0.9427], ["Zn", 0.182, 0.6714, 0.9398], ["Zn", 0.6495, 0.9978, 0.6671], ["O", 0.5811, 0.4705, 0.8096], ["O", 0.3346, 0.873, 0.7418], ["O", 0.145, 0.8343, 0.6486], ["Zn", 0.8554, 0.172, 0.8878], ["Ti", 0.0273, 0.0008, 0.7268], ["O", 0.7865, 0.3174, 0.9147], ["Zn", 0.7248, 0.8625, 0.8498], ["O", 0.3398, 0.8072, 0.9129], ["O", 0.5116, 0.3329, 0.6948]]}, "definitions": "The barrier for holes is the channel's valence edge less the insulator's, and that for electrons is the insulator's conduction edge less the channel's. By our own rule, the glass's valence edge passes over one filled level for every 20 anions, which in oxides usually puts it 0.2 to 0.7 eV under the highest, and with nitrogen can put it further. Its conduction edge passes over up to as many empty levels that are spread over fewer than ten atoms.", "run_times": ["r²SCAN and HSE06 on the channel's crystal (4 atoms): 11 s on 16 vCPUs (Intel Xeon).", "melt, quench and vibrations of the glass with PET-MAD, 6 runs (115 atoms): 2,276 to 3,147 s each on 4 vCPUs (AMD EPYC).", "r²SCAN relaxation of the glass in the DFT code, 6 runs (115 atoms): 285 to 706 s each on 16 vCPUs (AMD EPYC, Intel Xeon).", "levels of the glass in the DFT code, once with HSE06 and twice with dielectric-dependent PBE0, 6 runs (115 atoms): 351 to 687 s each on 16 vCPUs (AMD EPYC, Intel Xeon).", "melt and quench of the insulator on the channel with PET-MAD, 10 runs (297 atoms): 748 to 1,887 s each on 16 vCPUs (AMD EPYC, Intel Xeon).", "r²SCAN relaxation of the stack in the DFT code, 10 runs (387 atoms): 408 to 1,286 s each on 16 vCPUs (Intel Xeon)."]}